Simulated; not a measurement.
{"formula": "BaNiO3", "space_group": "P6_3/mmc", "property": "shifts of the vibrations at Γ with pressure", "method": {"name": "harmonic modes at Γ, from force constants by perturbation theory in r²SCAN+U, in cells with 2% less and more volume, with the shape and atoms relaxed", "program": "The DFT code, with our own scripts for the modes and their slopes", "known_error": "In our tests on 14 insulators without moments, half of 62 measured slopes, all under 10 cm⁻¹ per GPa, were met within 0.4, and nine in ten within 1.1."}, "notes": ["A Grüneisen parameter is −d ln ν/d ln V, and a slope is that times the frequency over the bulk modulus, both at zero pressure and 0 K.", "Under 50 cm⁻¹ neither a Grüneisen parameter nor a slope counts as a value, since a small error in the forces can change them much.", "In our tests, two codes' Grüneisen parameters differed by up to 0.15 for lines above 170 cm⁻¹, and mostly by up to 0.4 for those from 90 to 150, and none under 90 was compared. For a line near 90 cm⁻¹ that pressure softens fast, they were −5.9 and −4.4.", "Polar modes are taken at their transverse frequencies.", "The remaining notes are on the crystal's structure and ground state.", "In a compound of low-spin Fe, Co or Ni without moments, the gap in r²SCAN+U can be too wide as well as too narrow."], "caution": "Some of these results are doubtful; see the notes after them.", "values": {"highest_mode_slope_cm-1_per_GPa": 5.0, "highest_mode_gruneisen_parameter": 0.76, "least_gruneisen_parameter_of_modes_from_50_cm-1": 0.2, "modes": [{"frequency_cm-1": 32, "symmetry": "A2u", "allowed_in": "infrared", "gruneisen_parameter": null, "slope_cm-1_per_GPa": null, "kinetic_energy_and_motion": "Ba 44%, Ni 30%, O 26%"}, {"frequency_cm-1": 73, "symmetry": "B1g", "allowed_in": "neither Raman nor infrared", "gruneisen_parameter": 2.5, "slope_cm-1_per_GPa": 1.9, "kinetic_energy_and_motion": "Ba 100%"}, {"frequency_cm-1": 118, "symmetry": "E2g", "allowed_in": "Raman", "gruneisen_parameter": 2.0, "slope_cm-1_per_GPa": 2.4, "kinetic_energy_and_motion": "Ba 99%"}, {"frequency_cm-1": 140, "symmetry": "E1u", "allowed_in": "infrared", "gruneisen_parameter": 3.1, "slope_cm-1_per_GPa": 4.5, "kinetic_energy_and_motion": "Ba 43%, Ni 31%, O 25%"}, {"frequency_cm-1": 181, "symmetry": "A2g", "allowed_in": "neither Raman nor infrared", "gruneisen_parameter": 3.59, "slope_cm-1_per_GPa": 6.6, "kinetic_energy_and_motion": "O 100%"}, {"frequency_cm-1": 307, "symmetry": "E2u", "allowed_in": "neither Raman nor infrared", "gruneisen_parameter": 0.2, "slope_cm-1_per_GPa": 0.6, "kinetic_energy_and_motion": "Ni 71%, O 29%"}, {"frequency_cm-1": 339, "symmetry": "B1u", "allowed_in": "neither Raman nor infrared", "gruneisen_parameter": 1.34, "slope_cm-1_per_GPa": 4.6, "kinetic_energy_and_motion": "O 100%"}, {"frequency_cm-1": 353, "symmetry": "E2g", "allowed_in": "Raman", "gruneisen_parameter": 1.09, "slope_cm-1_per_GPa": 3.9, "kinetic_energy_and_motion": "O 99%"}, {"frequency_cm-1": 430, "symmetry": "E1u", "allowed_in": "infrared", "gruneisen_parameter": 0.6, "slope_cm-1_per_GPa": 2.6, "kinetic_energy_and_motion": "O 94%"}, {"frequency_cm-1": 442, "symmetry": "E1g", "allowed_in": "Raman", "gruneisen_parameter": 0.71, "slope_cm-1_per_GPa": 3.2, "kinetic_energy_and_motion": "O 100%; stretches Ni–O"}, {"frequency_cm-1": 461, "symmetry": "E2u", "allowed_in": "neither Raman nor infrared", "gruneisen_parameter": 0.76, "slope_cm-1_per_GPa": 3.6, "kinetic_energy_and_motion": "O 71%, Ni 29%; stretches Ni–O"}, {"frequency_cm-1": 488, "symmetry": "A2u", "allowed_in": "infrared", "gruneisen_parameter": 0.73, "slope_cm-1_per_GPa": 3.6, "kinetic_energy_and_motion": "O 55%, Ni 45%; stretches Ni–O"}, {"frequency_cm-1": 493, "symmetry": "B2u", "allowed_in": "neither Raman nor infrared", "gruneisen_parameter": 0.33, "slope_cm-1_per_GPa": 1.7, "kinetic_energy_and_motion": "Ni 53%, O 47%"}, {"frequency_cm-1": 530, "symmetry": "B1g", "allowed_in": "neither Raman nor infrared", "gruneisen_parameter": 0.65, "slope_cm-1_per_GPa": 3.5, "kinetic_energy_and_motion": "O 100%; stretches Ni–O"}, {"frequency_cm-1": 536, "symmetry": "E2g", "allowed_in": "Raman", "gruneisen_parameter": 0.58, "slope_cm-1_per_GPa": 3.2, "kinetic_energy_and_motion": "O 100%; stretches Ni–O"}, {"frequency_cm-1": 617, "symmetry": "E1u", "allowed_in": "infrared", "gruneisen_parameter": 0.48, "slope_cm-1_per_GPa": 3.0, "kinetic_energy_and_motion": "O 61%, Ni 39%; stretches Ni–O"}, {"frequency_cm-1": 642, "symmetry": "A1g", "allowed_in": "Raman", "gruneisen_parameter": 0.46, "slope_cm-1_per_GPa": 3.0, "kinetic_energy_and_motion": "O 100%; stretches Ni–O"}, {"frequency_cm-1": 647, "symmetry": "B2u", "allowed_in": "neither Raman nor infrared", "gruneisen_parameter": 0.76, "slope_cm-1_per_GPa": 5.0, "kinetic_energy_and_motion": "O 53%, Ni 47%; stretches Ni–O"}], "bulk_modulus_GPa": 98, "percent_change_of_axes_for_1_percent_of_volume": {"a": 0.37, "c": 0.25}}, "structure": {"cell": {"a": 5.65, "c": 4.779}, "sites": [["Ba", "2c", "1/3", "2/3", 0.25], ["Ni", "2a", 0, 0, 0], ["O", "6h", 0.8532, 0.7064, 0.25]], "relaxed_in": "r²SCAN+U (U = 2.4 eV on Ni)", "starting_structure": "a measured one from the Crystallography Open Database"}, "ground_state": {"method": "r²SCAN+U", "program": "dft", "energy_above_hull_meV_per_atom": 0, "magnetic_order": "none"}, "notes_on_the_results": {"notes": ["Its harmonic spectrum, by frozen waves, has a mode of 18i cm⁻¹ at M, so the crystal may distort at 0 K, and all of this is for the undistorted structure."]}, "run_times": {"this_property": ["r²SCAN+U relaxation in a fixed cell, 5 runs (10 atoms, 392 k-points): from 17 s (1 step) to 29 s (3 steps) on 4 vCPUs (AMD EPYC), summing to 1.7 min.", "r²SCAN+U DFPT Γ-point phonons with their ground state, 3 runs (10 atoms, 150 k-points): 1.8 to 3.6 min each on 16 vCPUs (AMD EPYC), summing to 7.2 min.", "Together these used 2.0 vCPU-hours."]}}